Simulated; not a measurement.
{"film": "Rh", "face": "Rh(100)", "precursor": "[RhCl(PF3)2]2", "co_reactants": ["Si2H6"], "about": "A calculated cycle of thermal atomic layer deposition (ALD), in growth on one face of the film itself, so it says nothing of nucleation on another material. Its values are calculated, and use a measurement only where they say so. The precursor and the process may never have been tried, and volatility wasn't calculated. * marks an adsorbed species, (g) a gas and (s) a solid. Formulas show which atoms are joined, and no multiple bonds.", "caveat": "In rev-vdW-DF2's tests of this slab with Cl, CO and an adatom, a finer k-mesh than the energies' moved an energy of adsorption by up to 0.01 eV (0.6%), a wider cell (where the site was the same) by 0.007 eV (0.4%), and more held layers by 0.02 eV (1.1%), where the percentages are of those energies' mean size.", "series": ["Thermal ALD on Rh(100) with Si2H6, in which the metal's precursor changes", "Thermal ALD on Rh(100) from [RhCl(PF3)2]2, in which the co-reactant changes", "Thermal ALD from [RhCl(PF3)2]2 and Si2H6, in which the film or its face changes"], "conditions": "[RhCl(PF3)2]2 at 10 Pa for 2 s, then Si2H6 at 100 Pa for 10 s, each followed by 5 s in vacuum. Single RhCl(PF3)2 units are in equilibrium with larger molecules, which are taken to land as such units with no barrier.", "method": {"slab": "The slab was cut from the crystal at rev-vdW-DF2's lattice (a = 3.811 Å), and is 7.6 Å thick, with its lowest 60% of atoms held. In rev-vdW-DF2 its surface energy is 14% above that of the lowest face that was tried, (111).", "dft": "Plane-wave PAW DFT in our DFT code. Each adsorbed fragment and each step was calculated alone on a slab about 11 to 14 Å wide. Learned potentials proposed poses and paths, and rev-vdW-DF2 gave the structures and the adsorbates' harmonic vibrations. r²SCAN+rVV10, optB88-vdW and RPBE are single points on those. optB88-vdW is close kin to rev-vdW-DF2, so their agreement shows little. RPBE has no dispersion, and can leave a molecule unbound on those structures, which acts as a false barrier to its landing, so its kinetics means little for bulky precursors.", "network": "The steps were listed by rule: the loss of each ligand, the scissions of small fragments, chosen transfers of H and of ligands, and the ways to volatile products. A step outside that list may be faster. A metal complex or silane that any of our cycles doses is taken only in the pose in which it lands, even where a step makes it on the face. Some have a form that is lower by 0.2 to about 2 eV, so such a step can be far too slow.", "rates": "Harmonic transition-state theory, on the adsorbates' own modes less a saddle's lowest, with those under 50 cm⁻¹ raised to that, and ideal gases with their full entropy. There's no tunnelling, and equivalent paths count once. Diffusion and a molecule's landing in its adsorbed state are assumed to have no barrier. An atom joins or leaves a solid, with no barrier, as a bare adatom. On a flat face a lone one usually lies well above the solid, so the last ligand may leave more easily at a real step or island. A metal atom can also do so with one of the face's O, as at a kink, and in a further run with one halogen. Either can give etching, which may or may not be real. Where DFT's layers of a compound film's own elements, or of Al or Zn, gather into islands, atoms also pass straight between those and the solids, which can speed etching as well as growth, though a step's values are a lone adatom's. Other atoms first have to leave theirs.", "simulation": "Our own mean-field rate equations, with 15 sites a nm² and nothing fitted to measurements, ran from the clean face for up to 100 cycles. Residues can go on building up for thousands, so even a growth that isn't marked as still changing may later fall, or stop. By-products never return, one with a metal, Si or B but no C or H leaves no faster than its vapour pressure in that functional allows (where it isn't also a reactant, and the calculated solids and 100 Pa of O2 can make it up; RPBE's is often many powers of ten above the others', and can give false etching), and the face keeps its structure. In a cycle, residues stay on top and block the face, and a solid that their chemical potentials favour is only noted. The precursor was also run by itself, on the steps that all its cycles on this face share, and once more with its metal's carbides, nitrides, oxides and phosphides free to grow and one atomic layer of the film within reach. Any carbon of its own can also become graphite, with no barrier, in a third such run, and in no other. In those three its own O, and its N except on a nitride, are crowded as its other fragments are. No other solid has a surface of its own, so the model can miss the growth of an oxide that ends a real window. The cycles ended sooner only where they repeated exactly, or were very slow to integrate. Any others are marked as still changing if their deposit varied by over 5% plus 0.005 atoms a nm² in the last 30, unless they swing. A swing's mean can depend on the time steps. Si or B that nothing takes up stays adsorbed, so its dose limits itself by assumption. Bare foreign adatoms that are under 1e-20 a site name no solid, unless the face also holds islands of them, or bare carbon chains. A gas whose solids weren't calculated is assumed to have another halide's vapour pressure: RhCl3 takes RhI3's. In rev-vdW-DF2 at 300 °C, 37 pairs of one metal's like chlorides, bromides and iodides, of which at least one was under 100 Pa, differed by a mean 0.8 powers of ten (6% of the free energy of vaporisation), and Mo's and Rh's fluorides by up to 4.", "crowding": "A fragment's binding weakens as in DFT's layers of it, or of one with the same two or more atoms other than H, and steeply beyond the densest, which a small cell can make too sharp for a large ligand. Any other, and NH3, is raised by the layer's spreading pressure times its van der Waals footprint, and if it's volatile by at most its binding. Any attraction in DFT's layers is left out, unless single atoms gather into islands. A gas with a calculated vapour pressure counts as volatile above 1e-4 Pa, a sharp switch that can itself start or stop the growth. Only this cycle's own layers lend their curves, so another cycle on this face may crowd the same fragment differently. A molecule that may lie on top of the layer takes almost no room, so one that evaporates slowly can pile up past a layer. A metal complex's saddle is raised as its reactants are, and any other by the mean of its two sides. There are no hydrogen bonds between unlike species, so NH3 and H2O are hindered too much. In 5678 of our rev-vdW-DF2 calculations of a fragment or a saddle in a layer of another, made after this rule was chosen, the mean rise was 0.52 eV, and 0.80 eV by this rule, whose mean error was 0.50 eV (77% of the rises' mean size). 40% of those layers were of O, CO, Cl or F, and 75% on pure metals. A full layer can jam, since a step's products need their whole size in it, which can give a false lack of growth. Growth can be very sensitive to those sizes: making one residue 7% smaller cut one cycle's a hundredfold, and giving fragments that differ only in H their own sizes, in place of one, moved some onsets by over 200 K, in several functionals alike. The model also assumes that H crowds only H, that bare metal atoms crowd only each other, that a co-reactant's own O, N, halogen, Si, B, Al or Zn species crowd only each other (but for O beside a halide or oxide precursor), and that all the rest crowd each other. In DFT's layers those groups do crowd each other. The assumption stands in for a real layer's defects and for reactions on top of it, so the groups' amounts can add up to more than a real face holds. One further run has a single group."}, "checks_against_measurements": ["This model missed our pass mark against published processes (70% of each outcome right, and temperatures within 50 K, better than guessing their median and 75% in order). So did an earlier version, whose cases guided its changes. It ran at its own doses, on flat faces, and is fitted to no case, but wasn't built blind to any. Growth counted, self-limited or not, at any temperature that the paper tried, unless one foreign solid stayed favoured. The figures are rev-vdW-DF2's. Its new cases are too few for a pass. Of 6 processes that grew the metal, it grew it in 3, but all of those are just old cases with one more dose. In 6 that grew an oxide or a nitride, it grew no metal, but nothing else either. For 7 precursors, its temperatures of decomposition were a mean 219 K from the published ones (42% of the absolute temperature; +162 K with its sign), or 120 K (23%; +40 K) if their carbon can become graphite, against 85 K for guessing their median. Many of the published ones are only upper bounds, and one is disputed. On the old cases, which are no test of the changes, it grew the metal in 19 of the 24 that did (RPBE in 4, and rev-vdW-DF2 in 2 if every adsorbate crowds every other), and wrongly in 3 of the 11 that didn't. It was off by 78 K (16%; +58 K) in 18 lowest reported temperatures of growth, against 47 K for guessing, and by 267 K (50%; +255 K) in 8 of decomposition, or 126 K (24%; +37 K) with graphite, against 86 K. Temperatures outside 50 to 650 °C count as those ends, and without graphite 9 of the 15 precursors didn't decompose below 650 °C. Most of the processes that grew the metal burn the ligands of Ru, Rh or Ir, and none confirms the model's growth from a chloride, or of a silicide or an aluminide.", "The model also missed our pass mark on published processes for Co, Cu, Ni, Pt, W and four nitrides, with no silicide or aluminide among them. They were listed beforehand, but the model was then changed after runs on closely related cycles, and a few weren't calculated. In rev-vdW-DF2 it grew the metal in 13 of 15 that did (7 if every adsorbate crowds every other, and 4 in RPBE), though two of those were only a Cu precursor's own decomposition. The count stayed at 13 until more of nitrogen's steps were added, which made it 14, but that came after these results had been seen, so the gain is no test. It grew the metal in just 2 of 12 more that had been set aside as poorer tests. It grew a conducting nitride in 2 of 10 that did, and only from 450 °C. Of 28 that gave an oxide, another nitride or nothing, it wrongly grew the conductor in 11 (4 with that crowding), and nothing in 14. With O₂ or O₃ as the only co-reactant, all 12 processes of Co, Cu, Ni and W really gave oxides, but it gave the metal in 7. It was off by a mean 122 K (23% of the absolute temperature; +89 K with its sign) in 11 lowest reported temperatures of growth, most of all on the nitrides, against 79 K for guessing their median. In 11 temperatures of decomposition, many only bounds and none on Cu or Ni, it was off by 264 K (51%; +264 K), or 135 K (26%; +84 K) with graphite, against 66 K. Those figures count as 650 °C the 2 that didn't grow below that, and the 7 that didn't decompose (1 with graphite).", "Against the tabulated enthalpies of 26 whole reactions of 12 precursors (halides, carbonyls and RuO₄), for each molecule of precursor, the mean absolute error was 1.57 eV (47% of the mean size) in rev-vdW-DF2, 1.59 (47%) in r²SCAN+rVV10, 1.94 (57%) in optB88-vdW and 1.76 (52%) in RPBE. Every one was too far uphill in every method, so the methods' spread doesn't show this error. VASP repeated three of them in all but RPBE, and was a further 0.05 to 0.36 eV uphill (2% to 13% of the error). In rev-vdW-DF2, 93 differences between them of over 0.3 eV (5.1 on average) were 15% off, and 95% had the right sign. So rev-vdW-DF2 missed our pass mark (0.5 eV and 15%). For 3 that burn two precursors' ligands, the mean absolute error was 5.53 eV (8.9% of the mean size) in rev-vdW-DF2, 4.46 (7.1%) in r²SCAN+rVV10, 5.67 (9.1%) in optB88-vdW and 4.88 (7.8%) in RPBE. So rev-vdW-DF2 missed our pass mark (the same).", "Against 15 barriers of small molecules on Ru, Rh, Ir and NiAl, derived from measurements (three are those of functionals that match molecular beams, one of them RPBE), the mean absolute error was 0.41 eV (46% of the mean size) in rev-vdW-DF2, 0.50 (55%) in r²SCAN+rVV10, 0.35 (39%) in optB88-vdW and 0.16 (18%) in RPBE. On average rev-vdW-DF2 put the 7 from the gas 0.56 eV (77%) too low, the 5 splittings on the surface 0.29 eV (31%) too low and the 3 recombinations 0.28 eV (22%) too high. In rev-vdW-DF2, 29 differences between them of over 0.2 eV (0.87 on average) were 58% off, and 86% had the right sign. So rev-vdW-DF2 missed our pass mark (0.2 eV and 25%, with differences under 50% off and 85% right in sign). RPBE met it. Trends between faces are barely tested. No measured case had a halogen, a precursor or a large ligand, or was on Mo or a silicide.", "Against 9 binding energies of H, O and small molecules on Ru, Rh and Ir, derived from measurements, the mean absolute error was 0.33 eV (29% of the mean size) in rev-vdW-DF2, 0.49 (43%) in r²SCAN+rVV10, 0.33 (29%) in optB88-vdW and 0.29 (25%) in RPBE. In rev-vdW-DF2, all of them were too strong. RPBE's error is mostly that of NH₃ and two alkanes, which it binds too weakly or not at all. In rev-vdW-DF2, 7 differences between them of over 0.2 eV (0.61 on average) were 25% off, and 100% had the right sign. So rev-vdW-DF2 missed our pass mark (0.2 eV and 25%, with differences under 50% off and 85% right in sign). Trends between faces are barely tested. No measured case had a halogen, a precursor or a large ligand, or was on Mo or a compound."], "this_network": {"fragments": 52, "steps": {"with a saddle": 35, "with no saddle on their lowest proposed path": 6, "with an estimated top": 4, "dropped, since a fragment of theirs falls apart by itself": 23}, "layers": 9}, "how_steps_are_given": "Each functional's list is the reaction energy and the barrier (electronic, in eV), and log10 of the rate constant per second at 200, 300 and 400 °C. All are for the bare face, and count from reactants that lie apart, so crowding changes them. A rate is the constant times each reactant's coverage, and a landing's is for one site at its dose's pressure. The bonds and the prefactor are rev-vdW-DF2's, and the prefactor goes with the electronic barrier at 300 °C. The lists of fastest steps rank only scissions, chosen transfers and desorption, and not additions or most other reverse steps, which may be faster.", "cycle": {"simulation": "rev-vdW-DF2's at 225 °C", "outcome": "self-limited growth, with solid Rh2Si favoured", "its last cycle's balance for each Rh atom, to two figures, without traces but with side reactions, which an endless supply of gas can make huge": "0.49 [RhCl(PF3)2]2(g) + 0.21 Si2H6(g) → Rh(s) + 0.14 SiHCl3(g) + 2 PF3(g) + 0.28 SiCl2(g) + 0.57 H2(g)", "doubt": "For its gases to leave at 225 °C, the model's crowding has to weaken their binding: SiCl2's by at least 1.7 eV. On a real face they may stay, or react in another way.", "route": "One closed route along that cycle's net flows, for one unit of Rh. Others run beside it, so its net reaction needn't be the balance.", "net": {"reaction": "1/2 [RhCl(PF3)2]2(g) + 1/4 Si2H6(g) → Rh(s) + 2 PF3(g) + 1/2 SiCl2(g) + 3/4 H2(g)", "electronic energy, and free energy at 200, 300 and 400 °C with each gas at 1 bar, in eV": {"rev-vdW-DF2": [0.93, -1.1, -1.48, -1.85], "r²SCAN+rVV10": [1.64, -0.39, -0.76, -1.14], "optB88-vdW": [0.97, -1.05, -1.43, -1.8], "RPBE": [0.84, -1.19, -1.56, -1.94]}, "agreement": "The functionals agree on the sign at 300 °C, where they differ by up to 0.80 eV, or 61% of its mean size.", "by_other_methods": {"about": "Enthalpy at 298 K, partly from measurement. The gases and the solid's free atoms are in each method, in Gaussians, with rev-vdW-DF2's vibrations. The atoms condense by their elements' measured enthalpies of sublimation (CRC Handbook, 2000), and a compound forms from its elements in rev-vdW-DF2. It has no spin–orbit coupling, whose lowering of a heavy atom would put deposition further downhill. No rate or simulation uses it. Against the tabulated enthalpies of 12 reductions of gaseous halides and oxides by H₂, the mean absolute error was 0.46 eV (20% of the mean size) in ωB97M-V, 0.55 (23%) in ωB97M(2) and 0.35 (15%) in CCSD(T). So ωB97M-V missed our pass mark (0.5 eV and 15%). On the 26 reactions by which the slabs' methods were checked, the mean absolute error was 0.72 eV (21% of the mean size) in ωB97M-V, 0.85 (25%) in ωB97M(2) and 0.32 (9.4%) in CCSD(T). On the 3 that burn ligands, the mean absolute error was 1.68 eV (2.7% of the mean size) in ωB97M-V, 1.68 (2.7%) in ωB97M(2) and 0.32 (2.1%) in CCSD(T) (on the 1 that gave a value). No scored case had Rh or Ir.", "enthalpy_at_25_°C_eV": {"ωB97M-V": 0.51, "ωB97M(2)": 1.11}}}, "doses": [{"dose": "[RhCl(PF3)2]2", "sum": "1/2 [RhCl(PF3)2]2(g) + 1/2 Si* → Rh(s) + 2 PF3(g) + 1/2 SiCl2(g)", "steps": [{"step": "[RhCl(PF3)2]2(g) → 2 RhCl(PF3)2*", "times": "1/2", "rev-vdW-DF2": [-5.56, 0.0, 3.5, 3.5, 3.4], "r²SCAN+rVV10": [-6.58, 0.0, 3.5, 3.5, 3.4], "optB88-vdW": [-5.61, 0.0, 3.5, 3.5, 3.4], "RPBE": [-2.56, 0.0, 3.5, 2.3, 0.3]}, {"step": "RhCl(PF3)2* → RhCl(PF3)* + PF3*", "rev-vdW-DF2": [-0.25, 0.05, 11.5, 11.6, 11.6], "r²SCAN+rVV10": [-0.18, 0.07, 11.3, 11.4, 11.5], "optB88-vdW": [-0.24, 0.05, 11.4, 11.5, 11.6], "RPBE": [-0.47, 0.07, 11.2, 11.3, 11.4], "bonds_at_the_saddle": "Rh–P 3.25 Å", "log10_prefactor": 12.0}, {"step": "RhCl(PF3)* → RhCl* + PF3*", "rev-vdW-DF2": [-0.11, 0.12, 11.2, 11.4, 11.5], "r²SCAN+rVV10": [-0.1, 0.0, 12.4, 12.4, 12.4], "optB88-vdW": [-0.12, 0.14, 11.0, 11.2, 11.4], "RPBE": [-0.28, 0.34, 8.9, 9.5, 9.9], "bonds_at_the_saddle": "Rh–F 2.54 Å", "log10_prefactor": 12.5}, {"step": "PF3* → PF3(g)", "times": "2", "rev-vdW-DF2": [1.85, 1.85, -2.3, 0.9, 3.2], "r²SCAN+rVV10": [2.31, 2.31, -7.2, -3.1, -0.3], "optB88-vdW": [1.85, 1.85, -2.3, 0.9, 3.1], "RPBE": [1.27, 1.27, 3.9, 6.1, 7.5], "log10_prefactor": 17.2}, {"step": "RhCl* → Rh* + Cl*", "rev-vdW-DF2": [-0.23, 0.17, 10.5, 10.8, 11.0], "r²SCAN+rVV10": [-0.38, 0.08, 11.5, 11.7, 11.7], "optB88-vdW": [-0.2, 0.17, 10.5, 10.8, 11.0], "RPBE": [0.12, 0.41, 8.0, 8.7, 9.3], "bonds_at_the_saddle": "Rh–Cl 2.54 Å", "log10_prefactor": 12.3}, {"step": "Cl* + Si* → SiCl*", "times": "1/2", "rev-vdW-DF2": [0.25, 1.01, 2.1, 4.0, 5.3], "r²SCAN+rVV10": [0.38, 1.19, 0.2, 2.4, 4.0], "optB88-vdW": [0.2, 0.96, 2.7, 4.5, 5.7], "RPBE": [-0.19, 0.8, 4.4, 5.8, 6.9], "bonds_at_the_saddle": "Si–Cl 2.67 Å", "log10_prefactor": 12.9}, {"step": "SiCl* + Cl* → SiCl2*", "times": "1/2", "rev-vdW-DF2": [1.33, 1.52, -3.6, -0.8, 1.2], "r²SCAN+rVV10": [1.54, 1.7, -5.4, -2.3, -0.1], "optB88-vdW": [1.25, 1.48, -3.1, -0.4, 1.5], "RPBE": [1.23, 1.47, -3.0, -0.2, 1.7], "bonds_at_the_saddle": "Si–Cl 2.31 Å", "log10_prefactor": 12.6}, {"step": "SiCl2* → SiCl2(g)", "times": "1/2", "rev-vdW-DF2": [3.6, 3.6, -20.5, -14.0, -9.5], "r²SCAN+rVV10": [4.21, 4.21, -27.0, -19.4, -14.1], "optB88-vdW": [3.52, 3.52, -19.6, -13.3, -8.9], "RPBE": [2.64, 2.64, -10.3, -5.6, -2.3], "log10_prefactor": 17.6}, {"step": "Rh* → Rh(s)", "reaction_energy_eV": {"rev-vdW-DF2": -0.83, "r²SCAN+rVV10": -0.84, "optB88-vdW": -0.76, "RPBE": -0.67}}]}, {"dose": "Si2H6", "sum": "1/4 Si2H6(g) → 3/4 H2(g) + 1/2 Si*", "steps": [{"step": "Si2H6(g) → SiHSiH* + 4 H*", "times": "1/4", "note": "No minimum was found for Si2H6*, whose pieces stand for it.", "rev-vdW-DF2": [-7.26, 0.0, 5.0, 5.0, 4.9], "r²SCAN+rVV10": [-8.25, 0.0, 5.0, 5.0, 4.9], "optB88-vdW": [-6.81, 0.0, 5.0, 5.0, 4.9], "RPBE": [-5.8, 0.0, 5.0, 5.0, 4.9]}, {"step": "SiHSiH* → 2 SiH*", "times": "1/4", "rev-vdW-DF2": [-0.04, 1.12, 1.1, 3.2, 4.6], "r²SCAN+rVV10": [-0.03, 1.25, -0.3, 2.1, 3.7], "optB88-vdW": [-0.06, 1.05, 1.9, 3.8, 5.2], "RPBE": [-0.03, 1.16, 0.7, 2.9, 4.4], "bonds_at_the_saddle": "Si–Si 4.09 Å", "log10_prefactor": 13.1}, {"step": "SiH* → Si* + H*", "times": "1/2", "rev-vdW-DF2": [-0.24, 0.55, 7.6, 8.5, 9.2], "r²SCAN+rVV10": [-0.27, 0.56, 7.4, 8.4, 9.1], "optB88-vdW": [-0.19, 0.57, 7.3, 8.3, 9.1], "RPBE": [-0.12, 0.6, 7.0, 8.1, 8.9], "bonds_at_the_saddle": "Si–H 1.56 Å", "log10_prefactor": 13.4}, {"step": "2 H* → H2*, with no saddle by assumption", "times": "3/4", "note": "Many starts of H2* fell apart as they relaxed on the learned potential PET-MAD, so the simulation lets it split and rejoin with no saddle, beside any path that has one. DFT didn't test that.", "reaction_energy_eV": {"rev-vdW-DF2": 0.99, "r²SCAN+rVV10": 1.2, "optB88-vdW": 0.89, "RPBE": 0.8}}, {"step": "H2* → H2(g)", "times": "3/4", "rev-vdW-DF2": [0.05, 0.05, 11.3, 11.2, 11.2], "r²SCAN+rVV10": [0.08, 0.08, 11.0, 11.0, 11.0], "optB88-vdW": [0.07, 0.07, 11.1, 11.1, 11.1], "RPBE": [-0.05, 0.0, 12.4, 12.1, 11.9], "log10_prefactor": 11.7}]}]}, "competing_reactions": {"fastest_steps_of_each_reactant_and_ligand": {"RhCl(PF3)2*": [{"step": "RhCl(PF3)2* → Rh(PF3)2* + Cl*, with no saddle by assumption", "note": "Many starts of RhCl(PF3)2* fell apart as they relaxed on the learned potential PET-MAD, so the simulation lets it split and rejoin with no saddle, beside any path that has one. DFT didn't test that.", "reaction_energy_eV": {"rev-vdW-DF2": -0.36, "r²SCAN+rVV10": -0.57, "optB88-vdW": -0.26, "RPBE": 0.02}}, {"step": "RhCl(PF3)2* → RhCl(PF3)* + PF3*", "values": "as above"}, {"step": "RhCl(PF3)2* → Rh(PF3)2* + Cl*", "rev-vdW-DF2": [-0.36, 0.21, 9.9, 10.2, 10.5], "r²SCAN+rVV10": [-0.57, 0.23, 9.7, 10.1, 10.4], "optB88-vdW": [-0.26, 0.22, 9.7, 10.1, 10.4], "RPBE": [0.02, 0.21, 9.9, 10.3, 10.5], "bonds_at_the_saddle": "Rh–Cl 3.23 Å", "log10_prefactor": 12.1}, {"step": "RhCl(PF3)2* → RhCl(PF3)2(g)", "rev-vdW-DF2": [3.95, 3.95, -24.0, -16.8, -11.8], "r²SCAN+rVV10": [4.56, 4.56, -30.5, -22.2, -16.4], "optB88-vdW": [4.0, 4.0, -24.5, -17.3, -12.2], "RPBE": [2.1, 2.1, -4.3, -0.6, 2.0], "log10_prefactor": 17.9}], "PF3*": [{"step": "PF3* → PF2* + F*", "rev-vdW-DF2": [0.05, 0.91, 3.4, 5.0, 6.2], "r²SCAN+rVV10": [-0.06, 0.97, 2.8, 4.5, 5.8], "optB88-vdW": [0.11, 0.93, 3.2, 4.9, 6.1], "RPBE": [0.24, 1.09, 1.5, 3.4, 4.8], "bonds_at_the_saddle": "F–P 2.28 Å", "log10_prefactor": 13.1}, {"step": "PF3* → PF3(g)", "values": "as above"}]}, "the_precursor_alone": {"about": "One dose and purge of the precursor on the clean face at 400 °C, in rev-vdW-DF2's simulation.", "gases_given_off_less_taken_up_per_nm2": {"PF3(g)": 17, "[RhCl(PF3)2]2(g)": -2.9, "RhCl(PF3)2(g)": -2.8, "Cl2(g)": 0.82}, "left_on_each_nm2": {"Cl*": 6.9}, "doubt": "For its gases to leave at 400 °C, the model's crowding has to weaken their binding: Cl2's by at least 2.6 eV. On a real face they may stay, or react in another way.", "one_of_its_routes": "[RhCl(PF3)2]2(g) → 2 Rh(s) + 4 PF3(g) + 2 Cl*", "steps": [{"step": "[RhCl(PF3)2]2(g) → 2 RhCl(PF3)2*", "values": "as above"}, {"step": "RhCl(PF3)2* → RhCl(PF3)* + PF3*", "times": "2", "values": "as above"}, {"step": "RhCl(PF3)* → RhCl* + PF3*", "times": "2", "values": "as above"}, {"step": "PF3* → PF3(g)", "times": "4", "values": "as above"}, {"step": "RhCl* → Rh* + Cl*", "times": "2", "values": "as above"}, {"step": "Rh* → Rh(s)", "times": "2", "values": "as above"}]}, "by_thermodynamics": {"about": "Each reactant's most favourable overall reaction by itself or with the film, whatever its rate, among the calculated solids and this network's gases, by rev-vdW-DF2's free energy at 300 °C.", "[RhCl(PF3)2]2": {"reaction": "[RhCl(PF3)2]2(g) → 2 Rh(s) + 4 PF3(g) + Cl2(g)", "electronic energy, and free energy at 200, 300 and 400 °C with each gas at 1 bar, in eV": {"rev-vdW-DF2": [3.83, 0.48, -0.14, -0.76], "r²SCAN+rVV10": [5.17, 1.83, 1.2, 0.59], "optB88-vdW": [3.93, 0.59, -0.03, -0.65], "RPBE": [3.63, 0.29, -0.34, -0.95]}, "agreement": "The functionals disagree on the sign at 300 °C, where they differ by up to 1.54 eV, or 360% of its mean size."}, "Si2H6": {"reaction": "4 Rh(s) + Si2H6(g) → 2 Rh2Si(s) + 3 H2(g)", "electronic energy, and free energy at 200, 300 and 400 °C with each gas at 1 bar, in eV": {"rev-vdW-DF2": [-4.72, -5.75, -5.93, -6.13], "r²SCAN+rVV10": [-5.0, -6.02, -6.21, -6.4], "optB88-vdW": [-4.33, -5.35, -5.54, -5.74], "RPBE": [-4.35, -5.38, -5.56, -5.76]}, "agreement": "The functionals agree on the sign at 300 °C, where they differ by up to 0.67 eV, or 12% of its mean size."}}, "decomposition_in_the_gas": {"method": "Single points in Gaussian bases in our DFT code, on PBE0-D3(BJ) structures, for the single steps that a search with the learned potential OrbMol-v2 found likeliest. Saddles have transition-state theory's rates, and bonds that break without one a ceiling, from rejoining at every collision. The rates are for 10 Pa of the vapour in 100 Pa of N2, and are forward ones alone, so less is lost where the products rejoin. Surfaces, chains and routes of several steps aren't counted, and can be far faster. Against 5 measured rates of silanes' and aluminium alkyls' eliminations at high pressure, the rates were off by a mean factor of 18.1 in ωB97M-V, 19.8 in PBE0-D3(BJ) and 86.0 in r²SCAN-D4. As free-energy barriers, in ωB97M-V, 8 differences between them of over 0.2 eV (0.68 on average) were 29% off, and 100% had the right sign. So ωB97M-V missed our pass mark (tenfold, with differences under 50% off and 85% right in sign). No transition metal's rate was checked, nor the slowing at low pressure. These rates aren't in the simulation.", "[RhCl(PF3)2]2": {"fastest_at_400_°C": "Rh2Cl2(PF3)4 → Rh2Cl2(PF3)3 + PF3", "log10 of a ceiling on the calculated channels' forward rate per second at 200, 300 and 400 °C": {"ωB97M-V": [-3.0, 1.0, 3.8], "PBE0-D3(BJ)": [-5.1, -0.7, 2.4], "r²SCAN-D4": [-7.0, -2.3, 1.1], "ωB97M(2)": [-5.8, -1.3, 1.9]}, "notes_on_the_results": {"doubts": ["The splitting of Rh2Cl2(PF3)4 isn't counted as decomposition. In ωB97M-V, under 0.1% of the formula units in 10 Pa are single RhCl(PF3)2 at 100 °C, and 0.626% at 400 °C. The total lacks their reactions with each other, and the oligomers' own channels, but for a neutral ligand's loss."]}}, "Si2H6": {"fastest_at_400_°C": "Si2H6 → SiH4 + SiH2", "doubts": ["Some of these results are doubtful; see the notes after them."], "log10 of the calculated channels' forward rate per second at 200, 300 and 400 °C": {"ωB97M-V": [-7.6, -3.8, -1.2], "PBE0-D3(BJ)": [-9.8, -5.4, -2.5], "r²SCAN-D4": [-9.9, -5.5, -2.6], "ωB97M(2)": [-8.0, -4.1, -1.5], "CCSD(T)": [-8.0, -4.1, -1.5]}, "notes_on_the_results": {"doubts": ["This molecule is one of the check's. At 327 °C and high pressure, ωB97M-V's rate for single molecules is 25 times too fast."]}}}}, "simulated_growth": {"about": "Simulated every 25 °C. Growth is the metal's atoms a nm² in the last cycle, and counts from 0.15. It's unlimited, as in chemical vapour deposition, if it's over 30 or if a dose of the precursor by itself still deposits over a quarter as much after 200 to 1,900 s of it, on the shared steps, which lack any traps or routes that this cycle's add. That deposit may then still be changing, by tenfold or more. What one reactant deposits otherwise is named at about that share, and etching is a net loss of the metal. Such rates assume an endless supply of gas. Self-limited growth needn't be saturated, since the cycle may clear the residues that stop a reactant by itself. A window is where growth is self-limited, the metal's share of the deposit is within 9 at.% of the film's, the precursor doesn't go on depositing with its residues, and no foreign solid is named. One is named only if it's favoured at the end of every dose (in unlimited growth, of the precursor's), among the elements and the incomplete set of compounds, nearly all binary, that were calculated. The face also has to hold over one atom a nm² of each of its foreign elements, even if only in whole ligands, so a solid may be favoured within a window too. Of several, the one that gains most for each of its atoms is named, though another may be more stable. Where the cycles swing, and no solid passes that test in all of them, one that passes it in over half of them is named. All four functionals put every checked deposition from a halide, a carbonyl or RuO4 too far uphill, by about half of its enthalpy's mean size, so a lack of growth, or etching, may be false even where they agree.", "doubt": "At 50 to 125 °C in r²SCAN+rVV10; 200 to 350 °C in RPBE growth counts as unlimited only because it's over 30 atoms a nm². It may be saturated, since one layer of Si or B can reduce about 70. Growth counts as self-limited at 150 to 500 °C in r²SCAN+rVV10, though it's unlimited at a lower temperature. Only thresholds tell the two apart, so it may still rise in step with the dose. At 50 °C in rev-vdW-DF2; 50 °C in RPBE the cycles don't settle, but swing, and their mean is given. Such swings need the model's uniform layer, and may not be real.", "rev-vdW-DF2": {"outcomes": {"50 to 125 °C": "self-limited growth, with solid RhSi favoured", "150 °C": "self-limited growth, with solid Rh5Si3 favoured", "175 to 400 °C": "self-limited growth, with solid Rh2Si favoured", "425 °C": "self-limited growth", "450 to 650 °C": "unlimited growth, with solid Rh2P favoured"}, "°C": [100, 150, 200, 250, 300, 350, 400], "Rh in a cycle": [27, 27, 27, 26, 25, 24, 27], "Rh from the precursor alone": [0, 0, 0, 0, 0.012, 0.27, 1.6], "where_the_layer_swings_from_cycle_to_cycle_so_that_the_last_ones'_mean_is_given": "50 °C"}, "r²SCAN+rVV10": {"outcomes": {"50 to 75 °C": "unlimited growth, with solid Rh2Si favoured", "100 to 125 °C": "unlimited growth, with solid RhSi favoured", "150 to 175 °C": "self-limited growth, with solid RhSi favoured", "200 to 225 °C": "self-limited growth, with solid Rh5Si3 favoured", "250 to 500 °C": "self-limited growth, with solid Rh2Si favoured", "525 to 650 °C": "unlimited growth, with solid Rh2P favoured"}, "°C": [100, 150, 200, 250, 300, 350, 400], "Rh in a cycle": [34, 29, 28, 28, 23, 18, 15], "Rh from the precursor alone": [0, 0, 0, 0, 0, 0, 0.098], "still_changing_in_the_last_cycle": "300 to 350, 450 and 625 to 650 °C"}, "optB88-vdW": {"outcomes": {"50 to 100 °C": "self-limited growth, with solid RhSi favoured", "125 to 150 °C": "self-limited growth, with solid Rh5Si3 favoured", "175 to 350 °C": "self-limited growth, with solid Rh2Si favoured", "375 to 425 °C": "self-limited growth", "450 to 650 °C": "unlimited growth, with solid Rh2P favoured"}, "°C": [100, 150, 200, 250, 300, 350, 400], "Rh in a cycle": [27, 27, 28, 27, 23, 20, 25], "Rh from the precursor alone": [0, 0, 0, 0, 0.015, 0.14, 1.4], "still_changing_in_the_last_cycle": "400 °C"}, "RPBE": {"outcomes": {"50 to 100 °C": "self-limited growth, with solid RhSi favoured", "125 to 150 °C": "self-limited growth, with solid Rh5Si3 favoured", "175 °C": "self-limited growth, with solid Rh2Si favoured", "200 to 225 °C": "unlimited growth, with solid Rh2Si favoured", "250 to 650 °C": "unlimited growth"}, "°C": [100, 150, 200, 250, 300, 350, 400], "Rh in a cycle": [29, 29, 30, 32, 32, 34, 39], "Rh from the precursor alone": [0, 0, 0, 0.009, 0.11, 0.98, 6.2], "still_changing_in_the_last_cycle": "625 to 650 °C", "where_the_layer_swings_from_cycle_to_cycle_so_that_the_last_ones'_mean_is_given": "50 °C"}, "rev-vdW-DF2, if every adsorbate crowds every other": {"50 to 650 °C": "no growth of Rh, with solid RhSi favoured"}, "rev-vdW-DF2, if a metal atom can join or leave the film with one halogen, as at a kink": {"50 to 125 °C": "self-limited growth, with solid RhSi favoured", "150 °C": "self-limited growth, with solid Rh5Si3 favoured", "175 to 400 °C": "self-limited growth, with solid Rh2Si favoured", "425 °C": "self-limited growth", "450 to 650 °C": "unlimited growth, with solid Rh2P favoured"}}, "one_simulated_cycle": {"about": "Cycle 100 of rev-vdW-DF2's simulation at 225 °C, on each nm². Only the largest amounts are given.", "doses": [{"dose": "[RhCl(PF3)2]2", "gases_given_off_less_taken_up": {"PF3(g)": 53, "[RhCl(PF3)2]2(g)": -13, "SiCl2(g)": 7.5, "RhCl(PF3)2(g)": -0.69, "SiF2(g)": 0.0053}, "left_after_its_purge": {"SiCl*": 9.1, "Cl*": 6.2, "SiF*": 0.65, "P*": 0.5, "PF*": 0.14}}, {"dose": "Si2H6", "gases_given_off_less_taken_up": {"H2(g)": 15, "Si2H6(g)": -5.7, "SiHCl3(g)": 3.9, "SiH3Cl(g)": 0.019}, "left_after_its_purge": {"Si*": 17, "Cl*": 3.7, "SiF*": 0.65, "P*": 0.5, "PF*": 0.14}}], "atoms_still_piling_up_in_each_cycle": {"P": 0.0058}}, "simulated_window_up_to_400_°C": {"rev-vdW-DF2": "none", "r²SCAN+rVV10": "none", "optB88-vdW": "375 to 400 °C", "RPBE": "none", "agreement": "The functionals disagree on whether there is one.", "rev-vdW-DF2, if every adsorbate crowds every other": "none", "rev-vdW-DF2, if a metal atom can join or leave the film with one halogen, as at a kink": "none", "self-limited growth, without the window's other conditions": {"rev-vdW-DF2": "50 to 400 °C", "r²SCAN+rVV10": "150 to 400 °C", "optB88-vdW": "50 to 400 °C", "RPBE": "50 to 175 °C"}}}